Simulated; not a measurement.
{"formula": "BaHgO2", "space_group": "P6_322", "property": "Bader charges", "method": {"name": "r²SCAN, with Bader's analysis of the density", "program": "our DFT code", "known_error": "In our tests on over 100 crystals, our DFT code's and VASP's mean charges of an element differed by 0.01 e in the median, and by about 0.3 e at most, in perchlorates, where our DFT code's match a calculation with all the electrons."}, "notes": ["Sites are numbered by element in the order of the structure's list, and are given only where an element's atoms differ by 0.05 e or more.", "A Bader charge is not an oxidation state: in a salt it's usually smaller, and in an alloy it also counts how the atoms share the space.", "Our own script averages the atoms' charges, and gives any maximum of the density on a bond between two like atoms of a non-metal or metalloid to those atoms.", "The values leave out spin–orbit coupling.", "The remaining notes are on the crystal's structure and ground state.", "A real form can lie above another if it is made at high pressure or temperature. DFT can also misrank two forms, as r²SCAN puts rutile above anatase, and hcp Co above bcc.", "The gap in r²SCAN is typically 20 to 30% too narrow, by our tests."], "values": {"mean_charges_e": {"Ba": 1.58, "Hg": 0.78, "O": -1.18}, "charges_of_unlike_sites_e": {"Ba1": 1.54, "Ba2": 1.59}, "mean_basin_volumes_Å3": {"Ba": 26.0, "Hg": 25.1, "O": 16.3}}, "structure": {"cell": {"a": 6.843, "c": 12.529}, "sites": [["Ba", "2a", 0, 0, 0], ["Ba", "4f", "1/3", "2/3", 0.0334], ["Hg", "6h", 0.8254, 0.6508, 0.25], ["O", "12i", 0.0377, 0.3509, 0.6109]], "relaxed_in": "r²SCAN", "starting_structure": "a calculated one from the Materials Project"}, "ground_state": {"method": "r²SCAN", "program": "our DFT code", "energy_above_hull_meV_per_atom": 48, "magnetic_order": "none"}, "notes_on_the_results": {"notes": ["The remaining notes are on the crystal's structure and ground state.", "The crystal lies 48 meV per atom above another structure of this formula, one from the Materials Project in space group R-3m."]}, "run_times": {"this_property": ["Our DFT code, r²SCAN single point with Bader charges (24 atoms, 108 k-points): 48 s on 4 vCPUs (AMD EPYC)."]}}